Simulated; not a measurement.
{"formula": "ScCoBi", "space_group": "F-43m", "property": "a calculation that gave no result", "of": {"calculation": "magnetocrystalline anisotropy", "settings": {"functional": "r2SCAN", "self-consistent": false}}, "method": {"name": "magnetocrystalline anisotropy, for the crystal as relaxed in r²SCAN", "program": "dft"}, "notes": ["The remaining notes are on the crystal's structure and ground state.", "r²SCAN puts the magnetic metals Cr, Fe and Co too low in energy beside many of their compounds, so one that has been made can seem unstable, most of all where that element is among its competing phases.", "r²SCAN can give a metal moments that are too large, or that the real one lacks, and can choose the wrong order."], "caution": "The crystal's structure or ground state is in some doubt; see the notes after the results.", "structure": {"cell": {"a": 6.249}, "sites": [["Sc", "4a", 0, 0, 0], ["Co", "4c", 0.25, 0.25, 0.25], ["Bi", "4b", 0.5, 0.5, 0.5]], "relaxed_in": "r²SCAN", "starting_structure": "a calculated one from the Open Quantum Materials Database"}, "ground_state": {"method": "r²SCAN", "program": "dft", "energy_above_hull_meV_per_atom": 230, "magnetic_order": "antiferromagnetic"}, "notes_on_the_results": {"notes": ["The anisotropy is not settled, since the spins' response to spin–orbit coupling comes out unstable. An unstable response may be the method's fault, or the calculated collinear order may be no minimum.", "The remaining notes are on the crystal's structure and ground state.", "In its magnetic order, a distortion strains the crystal by up to 0.3%, which is averaged out in the structure that is given."]}, "run_times": {"this_calculation": ["r²SCAN single point with force-theorem magnetic anisotropy, stopped by an error, 3 runs (12 atoms, 147 k-points, spin-polarised): 27 to 95 s each on 16 vCPUs, summing to 2.7 min."]}}